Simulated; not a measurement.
{"formula": "(NH4)2Mn3(P2O7)2·2H2O", "space_group": "P2_1/c", "property": "refractive index and optical absorption", "method": {"name": "r²SCAN+U+rVV10 by independent particles, moved to HSE06's gap, without excitons, local fields, phonons or spin–orbit coupling", "program": "dft", "known_error": "We have no test on magnets, and in our tests on 54 other crystals with direct gaps over 1.2 eV, it missed the refractive index measured below the gap by 3% on average."}, "notes": ["In a magnet one shift for all transitions is crude, and those within an ion's own shell, which colour many such crystals, are missing. Local fields would lower the index and the absorption most for light polarised perpendicular to its layers. In our tests on four layered semiconductors, that index less the one within the layers was 0.2 to 0.6 too high, so a large birefringence may be half the real one, and a small one many times too small or of the wrong sign.", "The onsets share the error of HSE06's gap. We have no test on such salts of divalent manganese, and in our tests on ten ionic halides without moments, to which it gave 4 to 6 eV, HSE06 was 1.1 to 2.6 eV narrower than the measured band gap.", "The remaining notes are on the crystal's structure and ground state.", "In our tests on oxides of divalent Mn or Ni, the gap in r²SCAN with a U was mostly too narrow, by up to 1.8 eV.", "r²SCAN+U+rVV10 can choose the wrong magnetic order, or give one to a crystal that really has none."], "caution": "The crystal's structure or ground state is in some doubt; see the notes after the results.", "structure": {"cell": {"a": 9.343, "b": 8.236, "c": 9.431, "beta": 99.05}, "sites": [["N", "4e", 0.4306, 0.2369, 0.0225], ["H", "4e", 0.2231, 0.033, 0.7436], ["H", "4e", 0.352, 0.1917, 0.5547], ["H", "4e", 0.3805, -0.0079, 0.714], ["H", "4e", 0.4334, 0.1253, 0.0745], ["H", "4e", 0.4111, 0.2192, 0.9144], ["H", "4e", 0.4678, 0.7094, 0.9473], ["Mn", "2a", 0, 0, 0], ["Mn", "4e", 0.1379, 0.6394, 0.0023], ["P", "4e", 0.0993, 0.2001, 0.2887], ["P", "4e", 0.3016, 0.5568, 0.7331], ["O", "4e", 0.0054, 0.2048, 0.1413], ["O", "4e", 0.0432, 0.0787, 0.3886], ["O", "4e", 0.133, 0.1356, 0.8576], ["O", "4e", 0.186, 0.6243, 0.615], ["O", "4e", 0.255, 0.1311, 0.2584], ["O", "4e", 0.2785, 0.5034, 0.1679], ["O", "4e", 0.3041, 0.642, 0.8764], ["O", "4e", 0.4498, 0.5419, 0.6898]], "relaxed_in": "r²SCAN+U+rVV10 (U = 1.7 eV on Mn)", "starting_structure": "a measured one from the Crystallography Open Database"}, "values": {"refractive_index_at_long_wavelengths": 1.6, "electronic_permittivity": 2.55, "refractive_index_at_589_nm": 1.61, "birefringence_at_long_wavelengths": 0.01, "birefringence_at_589_nm": 0.01, "abbe_number": 72, "onset_of_direct_absorption_at_1_per_μm_eV": 6.31, "onset_above_band_gap_eV": 1.19, "onset_of_direct_absorption_at_10_per_μm_eV": 8.24, "direct_absorption_at_589_nm_per_μm": 0, "efficiency_of_an_ideal_solar_cell_0.5_μm_thick_by_direct_absorption_percent": 0.0}, "ground_state": {"method": "r²SCAN+U+rVV10", "program": "dft", "energy_above_hull_meV_per_atom": 0, "magnetic_order": "ferrimagnetic", "kind_of_order_is_decided_in_this_method": false}, "notes_on_the_results": {"notes": ["Every transition is moved up by 1.20 eV, which makes the least direct gap 5.13 eV, as in HSE06. That is also its band gap.", "The transition across r²SCAN+U+rVV10's least direct gap, at Γ, is forbidden or nearly so: its Kane energy 2|p|²/m is under 0.01 eV. The first transition at that point whose mean Kane energy is 1 eV or more lies 2.83 eV higher.", "Direct absorption that is under 1 per μm, but can still matter in a thick piece, begins at the least direct gap of 5.13 eV.", "The polarisations' onsets lie close together: their spread, from where one reaches 1 per μm to where all do, is 0.06 eV.", "The remaining notes are on the crystal's structure and ground state.", "The magnetic order is undecided, since the lowest states are too close to rank with confidence."]}, "run_times": {"this_property": ["HSE06 single point with band energies (74 atoms, 8 k-points, bands at 4 k-points, spin-polarised): 87 s on 32 vCPUs (AMD EPYC).", "r²SCAN+U+rVV10 single point with independent-particle optics (74 atoms, 60 k-points, 30-point k-mesh for the optics, 394 bands, k·p interpolation between the k-points, spin-polarised): 3.0 min on 16 vCPUs (AMD EPYC).", "r²SCAN+U+rVV10 single point with independent-particle optics (74 atoms, 60 k-points, 1 k-point for the optics, 141 empty bands, spin-polarised): 2.6 min on 16 vCPUs (AMD EPYC).", "Together these used 2.3 vCPU-hours."]}}